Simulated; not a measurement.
{"formula": "Hf3NbAl2", "space_group": "P-3m1", "property": "relaxed structure and formation energy", "method": {"name": "r²SCAN", "program": "dft", "known_error": "On alloys and other crystals with few anions or none in our tests, it missed measured formation enthalpies by 0.05 eV per atom and volumes by 1.5% on average. Its competing phases and elements may have used any of our builds. Put on one zero, their energies agreed within 0.13 meV per atom in nine of ten, but about one magnetic run in fifty ended in another state."}, "notes": ["A learned potential took the relaxation's first steps, and DFT finished it. No distortion of lower symmetry was looked for, except any that an order of spins or orbitals brings, so the crystal may be unstable against one.", "The values with spin–orbit coupling rest on a further run, with no atom moved and the spins started along c. All the others leave it out.", "The hull is built from a list of measured and predicted phases of these elements, in the same method. Most of those were relaxed by a learned potential and then loosely by DFT, which in a few left the potential's cell as it was.", "In our tests the cohesive energies of 22 transition metals missed by 0.4 eV per atom on average, and a compound carries its elements' errors in proportion.", "The states at the Fermi level are averaged over about 0.1 eV.", "A label such as Hf1 counts that element's sites, in the structure's order.", "The formation energy is relative to hcp Hf, bcc Nb and fcc Al.", "Our list of phases has no other structure of this formula, so none was compared."], "caution": "Some of these results are doubtful; see the notes after them.", "structure": {"cell": {"a": 4.794, "c": 5.747}, "sites": [["Hf", "1a", 0, 0, 0], ["Hf", "2d", "1/3", "2/3", 0.2817], ["Nb", "1b", 0, 0, 0.5], ["Al", "2d", "1/3", "2/3", 0.7699]], "relaxed_in": "r²SCAN", "before_relaxation": {"source": "a guess, made by putting other elements into another crystal's structure, and relaxing or resizing it with learned potentials", "space_group": "P-3m1", "cell": {"a": 4.778, "c": 5.77}, "sites": [["Hf", "1a", 0, 0, 0], ["Hf", "2d", "1/3", "2/3", 0.2847], ["Nb", "1b", 0, 0, 0.5], ["Al", "2d", "1/3", "2/3", 0.7725]]}}, "values": {"formation_energy_eV_per_atom": -0.326, "energy_above_hull_meV_per_atom": 31, "cohesive_energy_eV_per_atom": 5.78, "band_gap_eV": 0.0, "states_at_fermi_level_per_eV_per_atom": 0.82, "unenhanced_sommerfeld_coefficient_mJ_per_K2_per_mol_of_atoms": 1.93, "density_g_per_cm3": 9.91, "volume_Å3_per_atom": 19.06, "magnetic_order": "antiferromagnetic", "kind_of_order_is_decided_in_this_method": false, "net_moment_μB_per_formula_unit": 0.0, "formation_energy_with_spin_orbit_eV_per_atom": -0.329, "band_gap_with_spin_orbit_eV": 0.0, "states_at_fermi_level_with_spin_orbit_per_eV_per_atom": 0.83, "dimensions_of_bonding": 3, "is_polar": false, "nearest_neighbours_Å": {"Hf–Al": 2.78, "Hf–Nb": 2.87}, "neighbours": {"Hf1": "2 Nb at 2.87 Å, 6 Al at 3.07 Å and 6 Hf at 3.21 Å", "Hf2": "5 Al (3 at 2.78, 1 at 2.81 and 1 at 2.94 Å), 3 Nb at 3.04 Å and 3 Hf at 3.21 Å", "Nb": "8 Hf (2 at 2.87 and 6 at 3.04 Å) and 6 Al at 3.17 Å", "Al": "8 Hf at 2.78 to 3.07 Å and 3 Nb at 3.17 Å"}, "shortest_distances_of_other_pairs_Å": {"Al–Al": 3.83}, "lowest_mixture_of_other_formulas": [{"formula": "Hf2Nb2Al3", "space_group": "P6/mmm", "share_of_atoms": 0.583, "formation_energy_eV_per_atom": -0.462, "structure_is_by_analogy": true}, {"formula": "Hf", "share_of_atoms": 0.222}, {"formula": "Hf4Al3", "space_group": "P6/mmm", "share_of_atoms": 0.194, "formation_energy_eV_per_atom": -0.446, "structure_is_from": "the Materials Project"}], "energy_above_that_mixture_meV_per_atom": 31}, "notes_on_the_results": {"notes": ["The relaxed crystal is itself among the listed phases, one built by analogy with a form of Ti₃NbAl₂.", "The magnetic order is undecided, since the lowest states are too close to rank with confidence. DFT often gives a metal weak moments that the real one lacks, so this one's may not be real."]}, "run_times": {"relaxation_and_ground_state": ["The learned potential PET-MAD, first guess at the structure, which DFT may not use (6 atoms): 12 s on 4 vCPUs (AMD EPYC).", "r²SCAN single point, 9 runs: from 6 s (6 atoms, 288 k-points, light settings) to 45 s (6 atoms, 1,080 k-points, spin-polarised) on 4 vCPUs (AMD EPYC), summing to 3.4 min.", "r²SCAN single point, 3 runs (12 atoms, spin-polarised): from 13 s (144 k-points, light settings) to 21 s (540 k-points) on 16 vCPUs (AMD EPYC), summing to 48 s.", "r²SCAN relaxation, 4 runs (6 atoms): from 9 s (1,080 k-points, 3 steps) to 13 s (448 k-points, spin-polarised, 4 steps) on 16 vCPUs (AMD EPYC), summing to 45 s.", "r²SCAN single point with band energies (12 atoms, 540 k-points, bands at 139 k-points, spin-polarised): 44 s on 16 vCPUs (AMD EPYC).", "r²SCAN single point with density of states (12 atoms, 72 k-points, 576-point k-mesh for the density of states, spin-polarised): 17 s on 16 vCPUs (AMD EPYC).", "r²SCAN+SOC single point with density of states (12 atoms, 72 k-points, 576-point k-mesh for the density of states): 48 s on 16 vCPUs (AMD EPYC).", "Together these used 68 vCPU-minutes."]}}